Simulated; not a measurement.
{"formula": "CuBr2", "space_group": "C2/m", "property": "a calculation that gave no result", "of": {"calculation": "magnetocrystalline anisotropy", "settings": {"functional": "r2SCAN", "self-consistent": false}}, "method": {"name": "magnetocrystalline anisotropy, for the crystal as relaxed in r²SCAN+U+rVV10 (U = 3 eV on Cu)", "program": "dft"}, "notes": ["The remaining notes are on the crystal's structure and ground state.", "A non-collinear magnetic order, of which none was calculated, may be lower.", "In our tests on five chlorides and bromides, the gap in r²SCAN with a U was up to 1.5 eV too narrow.", "r²SCAN+U+rVV10 can choose the wrong magnetic order, or give one to a crystal that really has none."], "caution": "The crystal's structure or ground state is in some doubt; see the notes after the results.", "structure": {"cell": {"a": 7.066, "b": 3.479, "c": 6.967, "beta": 118.8}, "sites": [["Cu", "2a", 0, 0, 0], ["Br", "4i", 0.269, 0, 0.7595]], "relaxed_in": "r²SCAN+U+rVV10 (U = 3 eV on Cu)", "starting_structure": "a measured one from the Crystallography Open Database"}, "ground_state": {"method": "r²SCAN+U+rVV10", "program": "dft", "energy_above_hull_meV_per_atom": 0, "magnetic_order": "antiferromagnetic"}, "notes_on_the_results": {"notes": ["The anisotropy is not settled, since second variation couldn't be solved, and self-consistent runs alone aren't made for an order of so low a symmetry. The finest k-mesh has 64 points, with a smearing of 0.05 eV.", "The remaining notes are on the crystal's structure and ground state.", "Learned potentials relaxed some other structures of this formula and put them higher, and DFT didn't calculate them, so one may still be lower.", "In its magnetic order, a distortion strains the crystal by up to 0.2% and shifts atoms by up to 0.01 Å, which is averaged out in the structure that is given."]}, "run_times": {"this_calculation": ["r²SCAN single point with force-theorem magnetic anisotropy, stopped by an error (12 atoms, 64 k-points, spin-polarised): 48 s on 16 vCPUs (AMD EPYC).", "r²SCAN single point (12 atoms, 64 k-points, spin-polarised): 17 s on 16 vCPUs (AMD EPYC).", "pymatgen, Ewald sums of magnetic dipoles: 1 s on 4 vCPUs (AMD EPYC).", "Together these used 17 vCPU-minutes."]}}